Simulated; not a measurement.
{"formula": "KCu4F8", "space_group": "C2/m", "property": "electric field gradients and quadrupole couplings", "method": {"name": "r²SCAN+U (U = 3 eV on Cu)", "program": "dft", "known_error": "In our tests on 74 crystals, none a known magnet or with a U, 83 quadrupole couplings lay typically 10% from the measured ones, but small ones can be far off, and in four salts with nearly degenerate d orbitals Fe's Mössbauer splittings were mostly 1.6 to 3 times too large."}, "notes": ["The gradients are for atoms at rest. Vzz is the tensor's principal value of largest size. A coupling is the size of eQVzz/h, for the isotope's tabulated quadrupole moment Q (Stone, IAEA, INDC(NDS)-0833, 2021). A site's number counts its element's sites in the structure's order.", "The gradients are those of the magnetic state, whose order, uneven filling of the orbitals or slight distortion can give a site a gradient or an asymmetry that the structure's symmetry forbids. Where it makes a site's atoms differ, the largest is given. An NQR line leaves out the hyperfine field of that order, which would split it.", "The remaining notes are on the crystal's structure and ground state.", "r²SCAN+U can choose the wrong magnetic order, or give one to a crystal that really has none."], "caution": "Some of these results are doubtful; see the notes after them.", "structure": {"cell": {"a": 11.48, "b": 5.927, "c": 8.047, "beta": 128.85}, "sites": [["K", "2a", 0, 0, 0], ["Cu", "4h", 0, 0.2493, 0.5], ["Cu", "4i", 0.2633, 0, 0.5205], ["F", "4i", 0.0003, 0, 0.6621], ["F", "4i", 0.4954, 0, 0.336], ["F", "8j", 0.2372, 0.2415, 0.3272]], "relaxed_in": "r²SCAN+U (U = 3 eV on Cu)", "starting_structure": "a calculated one from the Alexandria database"}, "values": {"sites": {"K": {"Vzz_1e21_V_per_m2": -2.11, "asymmetry": 0.31, "isotope": "39K", "quadrupole_coupling_size_MHz": 3.08, "highest_NQR_line_MHz": 1.56}, "Cu1": {"Vzz_1e21_V_per_m2": -14.9, "asymmetry": 0.19, "Vzz_axis": "at 88° to its shortest bond (to F)", "isotope": "63Cu", "quadrupole_coupling_size_MHz": 79.2, "highest_NQR_line_MHz": 39.9}, "Cu2": {"Vzz_1e21_V_per_m2": -16.0, "asymmetry": 0.19, "Vzz_axis": "at 86° to its shortest bond (to F)", "isotope": "63Cu", "quadrupole_coupling_size_MHz": 85.1, "highest_NQR_line_MHz": 42.8}, "F1": {"Vzz_1e21_V_per_m2": -5.66, "asymmetry": 0.75}, "F2": {"Vzz_1e21_V_per_m2": 5.54, "asymmetry": 0.87}, "F3": {"Vzz_1e21_V_per_m2": 5.17, "asymmetry": 0.79}}}, "ground_state": {"method": "r²SCAN+U", "program": "dft", "energy_above_hull_meV_per_atom": 104, "magnetic_order": "ferromagnetic", "kind_of_order_is_decided_in_this_method": false}, "notes_on_the_results": {"notes": ["By Löwdin's projections, Cu1's d orbitals hold 9.35 electrons, and dxy + dx²−y² − (dxz + dyz)/2 − dz² is −0.60, with z along the axis of Vzz; Cu2's d orbitals hold 9.37 electrons, and dxy + dx²−y² − (dxz + dyz)/2 − dz² is −0.58, with z along the axis of Vzz. These counts move charge from anions to cations, so they compare only between sites with like neighbours, and to about 0.03 electron. A positive imbalance makes Vzz more positive, but uneven p orbitals, which aren't counted, often outweigh it.", "At K, F1, F2 and F3, a coarser mesh of k-points may change the gradient by up to a quarter, or by 0.04 × 10²¹ V/m² where it is small.", "Where the asymmetry is near 1, Vzz's sign and axis say little.", "The remaining notes are on the crystal's structure and ground state.", "The lowest calculated mixture of competing phases rests on the fitted energy of Cu, with which that metal's compounds are usually off by 0.1 eV for each of its atoms, and seldom by over 0.3. Alloys and other metal-rich compounds of Cu are left out in r²SCAN+U, and one of them might lower the mixture.", "The magnetic order is undecided, since the lowest states are too close to rank with confidence.", "The electrons with a U may settle in several states, and this is the lowest that a search found in this cell.", "The ground state's Fermi level lies less than 0.1 eV above a gap of about 2.3 eV, with 1 electron between them for every 13 atoms.", "The crystal comes out as a metal with its U, which suits insulators: a U favours moments, and an order of charges or orbitals that would open a gap can be missed."]}, "run_times": {"this_property": ["r²SCAN+U single point with electric field gradients, 2 runs (13 atoms, spin-polarised): 96 s (420 k-points) and 2.8 min (900 k-points) on 16 vCPUs (Intel Xeon).", "r²SCAN+U single point (13 atoms, 480 k-points, spin-polarised): 99 s on 16 vCPUs (Intel Xeon).", "Together these used 96 vCPU-minutes."]}}